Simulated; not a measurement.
{"formula": "KBS4O12Cl4", "space_group": "Cc", "property": "electric field gradients and quadrupole couplings", "method": {"name": "r²SCAN", "program": "dft", "known_error": "In our tests on 74 crystals, 83 quadrupole couplings of various elements lay typically 10% from the measured ones, and within 25% four times in five, though small ones can be far off."}, "notes": ["The gradients are for atoms at rest. Vzz is the tensor's principal value of largest size. A coupling is the size of eQVzz/h, for the isotope's tabulated quadrupole moment Q (Stone, IAEA, INDC(NDS)-0833, 2021). A site's number counts its element's sites in the structure's order.", "The remaining notes are on the crystal's structure and ground state.", "The gap in r²SCAN is typically 20 to 30% too narrow, by our tests."], "caution": "Some of these results are doubtful; see the notes after them.", "structure": {"cell": {"a": 8.198, "b": 20.375, "c": 10.547, "beta": 108.9}, "sites": [["K", "4a", 0.0039, 0.0834, 0.0042], ["B", "4a", 0.0678, 0.3792, 0.9044], ["S", "4a", 0.1638, 0.3514, 0.6902], ["S", "4a", 0.3415, 0.0204, 0.3581], ["S", "4a", 0.3576, 0.4082, 0.1045], ["S", "4a", 0.4071, 0.2242, 0.4675], ["Cl", "4a", 0.0695, 0.1461, 0.6269], ["Cl", "4a", 0.1645, 0.246, 0.3521], ["Cl", "4a", 0.4298, 0.1751, 0.0608], ["Cl", "4a", 0.4723, 0.0465, 0.7881], ["O", "4a", 0.1126, 0.3986, 0.7859], ["O", "4a", 0.2183, 0.3608, 0.0199], ["O", "4a", 0.235, 0.0565, 0.2457], ["O", "4a", 0.2439, 0.2936, 0.7576], ["O", "4a", 0.2652, 0.0136, 0.9428], ["O", "4a", 0.2453, 0.39, 0.6153], ["O", "4a", 0.3407, 0.4155, 0.2343], ["O", "4a", 0.3687, 0.4652, 0.029], ["O", "4a", 0.4004, 0.1895, 0.5829], ["O", "4a", 0.4555, 0.1782, 0.3689], ["O", "4a", 0.4866, 0.064, 0.4475], ["O", "4a", 0.5045, 0.2835, 0.4829]], "relaxed_in": "r²SCAN", "starting_structure": "a calculated one from the Materials Project"}, "values": {"sites": {"K": {"Vzz_1e21_V_per_m2": -0.97, "asymmetry": 0.84, "isotope": "39K", "quadrupole_coupling_size_MHz": 1.41, "highest_NQR_line_MHz": 0.782}, "B": {"Vzz_1e21_V_per_m2": -0.105, "asymmetry": 0.44, "isotope": "11B", "quadrupole_coupling_size_MHz": 0.103, "highest_NQR_line_MHz": 0.053}, "S1": {"Vzz_1e21_V_per_m2": -7.28, "asymmetry": 0.46, "isotope": "33S", "quadrupole_coupling_size_MHz": 12.2, "highest_NQR_line_MHz": 6.32}, "S2": {"Vzz_1e21_V_per_m2": -6.64, "asymmetry": 0.5, "isotope": "33S", "quadrupole_coupling_size_MHz": 11.1, "highest_NQR_line_MHz": 5.8}, "S3": {"Vzz_1e21_V_per_m2": -6.65, "asymmetry": 0.27, "isotope": "33S", "quadrupole_coupling_size_MHz": 11.2, "highest_NQR_line_MHz": 5.64}, "S4": {"Vzz_1e21_V_per_m2": -7.06, "asymmetry": 0.23, "isotope": "33S", "quadrupole_coupling_size_MHz": 11.9, "highest_NQR_line_MHz": 5.98}, "Cl1": {"Vzz_1e21_V_per_m2": 37.5, "asymmetry": 0.03, "Vzz_axis": "towards a neighbouring S", "isotope": "35Cl", "quadrupole_coupling_size_MHz": 74.1, "highest_NQR_line_MHz": 37.1}, "Cl2": {"Vzz_1e21_V_per_m2": 37.2, "asymmetry": 0.04, "Vzz_axis": "towards a neighbouring S", "isotope": "35Cl", "quadrupole_coupling_size_MHz": 73.4, "highest_NQR_line_MHz": 36.7}, "Cl3": {"Vzz_1e21_V_per_m2": 36.8, "asymmetry": 0.05, "Vzz_axis": "towards a neighbouring S", "isotope": "35Cl", "quadrupole_coupling_size_MHz": 72.7, "highest_NQR_line_MHz": 36.4}, "Cl4": {"Vzz_1e21_V_per_m2": 37.7, "asymmetry": 0.04, "Vzz_axis": "towards a neighbouring S", "isotope": "35Cl", "quadrupole_coupling_size_MHz": 74.4, "highest_NQR_line_MHz": 37.2}, "O1": {"Vzz_1e21_V_per_m2": 15.9, "asymmetry": 0.33, "isotope": "17O", "quadrupole_coupling_size_MHz": 9.86, "highest_NQR_line_MHz": 2.9}, "O2": {"Vzz_1e21_V_per_m2": 16.2, "asymmetry": 0.44, "isotope": "17O", "quadrupole_coupling_size_MHz": 10.0, "highest_NQR_line_MHz": 2.91}, "O3": {"Vzz_1e21_V_per_m2": 12.2, "asymmetry": 0.14, "isotope": "17O", "quadrupole_coupling_size_MHz": 7.57, "highest_NQR_line_MHz": 2.26}, "O4": {"Vzz_1e21_V_per_m2": 11.9, "asymmetry": 0.18, "isotope": "17O", "quadrupole_coupling_size_MHz": 7.34, "highest_NQR_line_MHz": 2.19}, "O5": {"Vzz_1e21_V_per_m2": 12.4, "asymmetry": 0.12, "isotope": "17O", "quadrupole_coupling_size_MHz": 7.68, "highest_NQR_line_MHz": 2.3}, "O6": {"Vzz_1e21_V_per_m2": 12.4, "asymmetry": 0.15, "isotope": "17O", "quadrupole_coupling_size_MHz": 7.69, "highest_NQR_line_MHz": 2.3}, "O7": {"Vzz_1e21_V_per_m2": 12.3, "asymmetry": 0.17, "isotope": "17O", "quadrupole_coupling_size_MHz": 7.6, "highest_NQR_line_MHz": 2.27}, "O8": {"Vzz_1e21_V_per_m2": 12.3, "asymmetry": 0.21, "isotope": "17O", "quadrupole_coupling_size_MHz": 7.59, "highest_NQR_line_MHz": 2.26}, "O9": {"Vzz_1e21_V_per_m2": 12.0, "asymmetry": 0.26, "isotope": "17O", "quadrupole_coupling_size_MHz": 7.42, "highest_NQR_line_MHz": 2.2}, "O10": {"Vzz_1e21_V_per_m2": 16.3, "asymmetry": 0.45, "isotope": "17O", "quadrupole_coupling_size_MHz": 10.1, "highest_NQR_line_MHz": 2.92}, "O11": {"Vzz_1e21_V_per_m2": 15.9, "asymmetry": 0.34, "isotope": "17O", "quadrupole_coupling_size_MHz": 9.86, "highest_NQR_line_MHz": 2.89}, "O12": {"Vzz_1e21_V_per_m2": 12.4, "asymmetry": 0.19, "isotope": "17O", "quadrupole_coupling_size_MHz": 7.65, "highest_NQR_line_MHz": 2.28}}}, "ground_state": {"method": "r²SCAN", "program": "dft", "energy_above_hull_meV_per_atom": 5, "magnetic_order": "none"}, "notes_on_the_results": {"notes": ["By Löwdin's projections, Cl1's p orbital along the axis of Vzz holds 1.30 electrons, and the two across it 1.94 each on average; Cl2's p orbital along the axis of Vzz holds 1.31 electrons, and the two across it 1.94 each on average; Cl4's p orbital along the axis of Vzz holds 1.32 electrons, and the two across it 1.94 each on average. These counts move charge from anions to cations, so they compare only between sites with like neighbours, and to about 0.03 electron. In our tests such counts followed large changes of a gradient, but not always those of about 10%.", "Where the asymmetry is near 1, Vzz's sign and axis say little."]}, "run_times": {"this_property": ["r²SCAN single point with electric field gradients (44 atoms, 48 k-points): 26 s on 16 vCPUs (AMD EPYC).", "r²SCAN single point (44 atoms, 48 k-points): 46 s on 16 vCPUs (AMD EPYC).", "Together these used 19 vCPU-minutes."]}}